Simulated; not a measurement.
{"formula": "Ba6ZnIn3", "space_group": "P2_1/m", "property": "electric field gradients and quadrupole couplings", "method": {"name": "r²SCAN", "program": "dft", "known_error": "These runs use the DFT code's usual PAW data, as the ground state did."}, "notes": ["The gradients are for atoms at rest. Vzz is the tensor's principal value of largest size. A coupling is the size of eQVzz/h, for the isotope's tabulated quadrupole moment Q (Stone, IAEA, INDC(NDS)-0833, 2021). A site's number counts its element's sites in the structure's order.", "Spin–orbit coupling is left out, which can move the gradients at and beside In. In our tests it moved some heavy elements' by next to nothing, and Bi's in Bi₂Se₃ by over half.", "The gradients are those of the magnetic state, whose order, uneven filling of the orbitals or slight distortion can give a site a gradient or an asymmetry that the structure's symmetry forbids. Where it makes a site's atoms differ, the largest is given. An NQR line leaves out the hyperfine field of that order, which would split it."], "caution": "Some of these results are doubtful; see the notes after them.", "structure": {"cell": {"a": 10.496, "b": 5.946, "c": 13.973, "beta": 112.89}, "sites": [["Ba", "2e", 0.0246, 0.25, 0.4214], ["Ba", "2e", 0.2549, 0.25, 0.9929], ["Ba", "2e", 0.3656, 0.25, 0.3606], ["Ba", "2e", 0.3777, 0.25, 0.6475], ["Ba", "2e", 0.6576, 0.25, 0.1739], ["Ba", "2e", 0.8317, 0.25, 0.8465], ["Zn", "2e", 0.5406, 0.25, 0.9096], ["In", "2e", 0.061, 0.25, 0.7161], ["In", "2e", 0.7398, 0.25, 0.5315], ["In", "2e", 0.9812, 0.25, 0.1454]], "relaxed_in": "r²SCAN", "starting_structure": "a calculated one from the Alexandria database"}, "values": {"sites": {"Ba1": {"Vzz_1e21_V_per_m2": 4.69, "asymmetry": 0.04, "isotope": "137Ba", "quadrupole_coupling_size_MHz": 26.7, "highest_NQR_line_MHz": 13.4}, "Ba2": {"Vzz_1e21_V_per_m2": 2.6, "asymmetry": 0.17, "isotope": "137Ba", "quadrupole_coupling_size_MHz": 14.8, "highest_NQR_line_MHz": 7.45}, "Ba3": {"Vzz_1e21_V_per_m2": 4.76, "asymmetry": 0.81, "isotope": "137Ba", "quadrupole_coupling_size_MHz": 27.1, "highest_NQR_line_MHz": 15.0}, "Ba4": {"Vzz_1e21_V_per_m2": -1.01, "asymmetry": 0.1, "isotope": "137Ba", "quadrupole_coupling_size_MHz": 5.76, "highest_NQR_line_MHz": 2.88}, "Ba5": {"Vzz_1e21_V_per_m2": -3.83, "asymmetry": 0.91, "isotope": "137Ba", "quadrupole_coupling_size_MHz": 21.9, "highest_NQR_line_MHz": 12.3}, "Ba6": {"Vzz_1e21_V_per_m2": -7.56, "asymmetry": 0.01, "isotope": "137Ba", "quadrupole_coupling_size_MHz": 43.2, "highest_NQR_line_MHz": 21.6}, "Zn": {"Vzz_1e21_V_per_m2": 3.58, "asymmetry": 0.22, "isotope": "67Zn", "quadrupole_coupling_size_MHz": 10.6, "highest_NQR_line_MHz": 3.14}, "In1": {"Vzz_1e21_V_per_m2": 5.87, "asymmetry": 0.52, "Vzz_axis": "along b", "isotope": "115In", "quadrupole_coupling_size_MHz": 110, "highest_NQR_line_MHz": 17.9}, "In2": {"Vzz_1e21_V_per_m2": -8.99, "asymmetry": 0.7, "Vzz_axis": "along b", "isotope": "115In", "quadrupole_coupling_size_MHz": 168, "highest_NQR_line_MHz": 26.8}, "In3": {"Vzz_1e21_V_per_m2": -10.1, "asymmetry": 0.66, "Vzz_axis": "at 62° to its shortest bond (to Ba)", "isotope": "115In", "quadrupole_coupling_size_MHz": 188, "highest_NQR_line_MHz": 30.2}}}, "ground_state": {"method": "r²SCAN", "program": "dft", "energy_above_hull_meV_per_atom": 47, "magnetic_order": "ferromagnetic", "kind_of_order_is_decided_in_this_method": false}, "notes_on_the_results": {"notes": ["By Löwdin's projections in the DFT code, In1's p orbital along the axis of Vzz holds 0.64 electrons, and the two across it 0.72 each on average; In2's p orbital along the axis of Vzz holds 0.82 electrons, and the two across it 0.75 each on average; In3's p orbital along the axis of Vzz holds 0.86 electrons, and the two across it 0.67 each on average. These counts move charge from anions to cations, so they compare only between sites with like neighbours, and to about 0.03 electron. In our tests an imbalance of under 0.2 electron followed the gradient poorly.", "At Ba1, Ba2, Ba3, Ba4, Ba5, Ba6 and Zn, a coarser mesh of k-points may change the gradient by up to a quarter, or by 0.04 × 10²¹ V/m² where it is small.", "Where the asymmetry is near 1, Vzz's sign and axis say little.", "The remaining notes are on the crystal's structure and ground state.", "The magnetic order is undecided, since the lowest states are too close to rank with confidence. DFT often gives a metal weak moments that the real one lacks, so this one's may not be real."]}, "run_times": {"this_property": ["r²SCAN single point with electric field gradients (20 atoms, 240 k-points, spin-polarised): 3.0 min on 16 vCPUs (Intel Xeon).", "r²SCAN single point with electric field gradients on a coarser k-mesh as a check (20 atoms, 120 k-points, spin-polarised): 3.1 min on 16 vCPUs (Intel Xeon).", "r²SCAN single point, 2 runs (20 atoms, 120 k-points, spin-polarised): 2.1 to 5.8 min each on 16 vCPUs.", "Together these used 3.8 vCPU-hours."]}}